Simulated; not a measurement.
{"formula": "Cu2CdSnTe3S", "space_group": "Cm", "property": "point defect", "of": {"defect": "Sb on Sn's site"}, "method": {"name": "HSE06 supercell at one k-point, with the atoms held where r²SCAN+rVV10 left them after a search in PBEsol, and corrected for its size", "program": "VASP 6.6.1, with our DFT code for the band gap and the permittivities, our DFT code for the step to the valence-band top, and pydefect 0.10.1 for the correction", "known_error": "Twenty donors' levels were 0.13 eV from measured ones on average, but the eight deeper than 0.1 eV were 0.3 off and the worst 1.2. Any check of this hybrid's levels against measurement, here or in the notes, used r²SCAN's step from the supercell's highest filled level to the valence-band top. None was repeated with the hybrid's own step, which is used here. That step is calculated in our DFT code, and is taken to be the same in VASP."}, "notes": ["Charges from +1 to −1 were calculated, in a supercell of 48 atoms whose images lie 11.3 Å apart. There, at one mean-value k-point, away from Γ, VASP relaxed eleven defect structures with PBEsol, and then, with r²SCAN+rVV10, the best at each charge that the defect held. A relaxation stops, often at its first step in the second functional, once it is predicted to gain under 4 meV more in the first or 8 meV in the second, and that gain is counted. One that runs out of steps may have up to 50 meV left. The size correction (after Kumagai and Oba) uses a static permittivity of 12.5 to 14.3 by axis, from our DFT code's perturbation theory with r²SCAN. That functional gives this crystal a direct gap of only 0.22 eV, so the permittivity is a rough one, from a coarse k-mesh that avoids the points of high symmetry.", "Only the nearest neighbours are listed, so longer bonds may be left out.", "The remaining notes are on the crystal's structure and ground state.", "The ground state's two gaps alone don't show whether spin–orbit coupling has inverted the bands.", "r²SCAN+rVV10 puts Cu's and Ag's filled d levels too high, so such a compound's gap is typically 0.6 to 1.1 eV too narrow, and can close."], "caution": "Some of these results are doubtful; see the notes after them.", "structure": {"cell": {"a": 8.544, "b": 8.569, "c": 7.3, "beta": 125.2}, "sites": [["Cu", "4b", 0, 0.2241, 0], ["Cd", "2a", 0.4687, 0, 0.4588], ["Sn", "2a", 0.0053, 0, 0.4693], ["Te", "2a", 0.6062, 0, 0.1873], ["Te", "4b", 0.1336, 0.25, 0.763], ["S", "2a", 0.101, 0, 0.2046]], "relaxed_in": "r²SCAN+rVV10", "starting_structure": "a calculated one from the Open Quantum Materials Database"}, "values": {"host_band_gap_eV": 0.73, "stable_charges": [1, 0], "transition_levels": [{"charges": "+1/0", "above_valence_band_eV": 0.37, "below_conduction_band_eV": 0.36}]}, "ground_state": {"method": "r²SCAN+rVV10", "program": "our DFT code", "energy_above_hull_meV_per_atom": 32, "magnetic_order": "none"}, "notes_on_the_results": {"notes": ["VASP then ran HSE06 on three of the defect's structures and on the perfect cell, with the atoms held. Those are the states that were stable in r²SCAN or might become so, and the hybrid hasn't tested any other charge. The valence-band top is the perfect cell's highest level, moved by HSE06's own step from its k-point to the true top, and the gap of 0.7 eV is HSE06's by our DFT code. These values leave out spin–orbit coupling, which narrows the ground state's gap by 0.08 eV. The step from the perfect cell's highest filled level to the valence-band top is 0.26 eV, by two HSE06 runs in our DFT code on r²SCAN+rVV10's structures: the perfect supercell at its one k-point, and the crystal's own cell on a k-mesh. Having only one k-point shifts that level, usually downwards through the exact exchange, and counting the step from it cancels that error.", "As the Fermi level rises through the gap, the defect's charge goes from +1 to 0. (+1/0) lies 0.37 eV above the valence-band top and 0.36 eV below the conduction-band bottom. No negative state was found to be stable in the gap (though the crossing (0/−1) lies only 0.03 eV inside the conduction band).", "Counting from the valence-band top, the study from r²SCAN+rVV10's energies, in the same gap, has (+1/0) at 0.39 eV.", "At a charge of +1, it has 1 S at 2.54 Å and 3 Te at 2.80 to 2.83 Å, where Sn had 1 S at 2.49 Å and 3 Te at 2.78 Å. At a charge of 0, with one unpaired electron and 62% of the atoms' spin on one S and three Te, it has 1 S at 2.65 Å and 3 Te at 2.86 to 2.89 Å, where Sn had 1 S at 2.49 Å and 3 Te at 2.78 Å.", "Not every starting structure settled in the search for a distortion that traps an electron at a charge of +1, so a lower state at a charge of 0 may have been missed."]}, "run_times": {"this_property": ["Our DFT code, r²SCAN single point, 2 runs (8 atoms): 8 s (45 k-points) and 16 s (180 k-points) on 4 vCPUs (AMD EPYC).", "Our DFT code, r²SCAN single point with band energies (8 atoms, 5×5×5 k-mesh, bands at 172 k-points): 20 s on 16 vCPUs (AMD EPYC).", "Our DFT code, r²SCAN single point with band energies, 2 runs (8 atoms, 5×5×5 k-mesh): 13 s (bands at 10 k-points) and 15 s (bands at 15 k-points) on 4 vCPUs (AMD EPYC).", "Our DFT code, HSE06 single point with band energies, 2 runs (8 atoms, 75 k-points): 96 s (bands at 5 k-points) and 2.2 min (bands at 3 k-points) on 16 vCPUs.", "Our DFT code, HSE06 single point (8 atoms, 75 k-points): 1.9 min on 16 vCPUs (Intel Xeon).", "Our DFT code, r²SCAN single point with band energies (8 atoms, 100 k-points, bands at 4 k-points): 23 s on 4 vCPUs (Intel Xeon 6975P-C).", "Our DFT code, r²SCAN DFPT permittivity and Born charges with their ground state (8 atoms, 45 k-points): 7.6 min on 4 vCPUs (AMD EPYC 9R45).", "Our DFT code, r²SCAN DFPT Γ-point phonons with their ground state (8 atoms, 45 k-points): 41 min on 4 vCPUs (Intel Xeon 6975P-C).", "pydefect, finite-size charge corrections, 15 runs: 2 to 3 s each on 4 vCPUs (AMD EPYC), summing to 34 s.", "Our DFT code, HSE06 single point of the perfect supercell for the step to the valence-band top (48 atoms, 1 k-point): 51 s on 16 vCPUs (Intel Xeon).", "Our DFT code, HSE06 single point with band edges for the step to the valence-band top (8 atoms, 125 k-points): 2.0 min on 16 vCPUs (Intel Xeon).", "Its runs, timed or not, include those on the perfect crystal, and the semilocal search for the defect's structures."]}}